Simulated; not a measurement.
{"formula": "Nb6W5Fe", "space_group": "Immm", "property": "Bader charges", "method": {"name": "r²SCAN, with Bader's analysis of the density", "program": "our DFT code", "known_error": "In our tests on over 100 crystals, our DFT code's and VASP's mean charges of an element differed by 0.01 e in the median, and by about 0.3 e at most, in perchlorates, where our DFT code's match a calculation with all the electrons."}, "notes": ["Sites are numbered by element in the order of the structure's list, and are given only where an element's atoms differ by 0.05 e or more.", "A Bader charge is not an oxidation state: in a salt it's usually smaller, and in an alloy it also counts how the atoms share the space.", "Our own script averages the atoms' charges, and gives any maximum of the density on a bond between two like atoms of a non-metal or metalloid to those atoms.", "Electrons between the atoms, as in an electride, count as an atom's unless the density has a maximum there.", "The values leave out spin–orbit coupling.", "The remaining notes are on the crystal's structure and ground state.", "r²SCAN puts the magnetic metals Cr, Fe and Co too low in energy beside many of their compounds, so one that has been made can seem unstable, most of all where that element is among its competing phases.", "r²SCAN can give a metal moments that are too large, or that the real one lacks, and can choose the wrong order."], "structure": {"cell": {"a": 4.539, "b": 6.419, "c": 13.612}, "sites": [["Nb", "4g", 0, 0.2519, 0], ["Nb", "8l", 0, 0.249, 0.3345], ["W", "2b", 0, 0.5, 0.5], ["W", "4i", 0, 0, 0.1664], ["W", "4j", 0.5, 0, 0.3341], ["Fe", "2c", 0.5, 0.5, 0]], "relaxed_in": "r²SCAN", "starting_structure": "a guess, made by putting other elements into a known structure and scaling its cell"}, "values": {"mean_charges_e": {"Nb": 0.7, "W": -0.73, "Fe": -0.52}, "charges_of_unlike_sites_e": {"W1": -0.79, "W2": -0.66, "W3": -0.78}, "mean_basin_volumes_Å3": {"Nb": 14.4, "W": 19.4, "Fe": 14.8}}, "ground_state": {"method": "r²SCAN", "program": "our DFT code", "energy_above_hull_meV_per_atom": 60, "magnetic_order": "antiferromagnetic"}, "run_times": {"this_property": ["Our DFT code, r²SCAN single point with Bader charges (24 atoms, 240 k-points, spin-polarised): 2.4 min on 16 vCPUs (AMD EPYC)."]}}